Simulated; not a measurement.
{"formula": "C10H8AgN2O10V4", "space_group": "P-1", "property": "relaxed structure and formation energy", "method": {"name": "r²SCAN+rVV10", "program": "dft", "known_error": "On molecular and organic crystals with hydrogen in our tests, none with a Hubbard U, it put 14 formation energies 0.1 eV per atom below their measured enthalpies, and made volumes 5% too small, on average. Its competing phases and elements may have used any of our builds. Put on one zero, their energies agreed within 0.13 meV per atom in nine of ten, but about one magnetic run in fifty ended in another state."}, "notes": ["The hull is built from a list of measured and predicted phases of these elements, in the same method. Most of those were relaxed by a learned potential and then loosely by DFT, which in a few left the potential's cell as it was.", "In our tests the cohesive energies of 22 transition metals missed by 0.4 eV per atom on average, and a compound carries its elements' errors in proportion.", "The states at the Fermi level are averaged over about 0.1 eV.", "The formation energy leaves out zero-point energy, which matters with so much hydrogen.", "An organic compound can lie far above the hull and still keep, since its bonds change only over high barriers.", "The groups are judged by their atoms' distances, and leave out bonds to metals.", "A label such as V1 counts that element's sites, in the structure's order.", "Our list of phases has no other structure of this formula, so none was compared.", "Without a U, r²SCAN+rVV10 can turn an insulating salt or complex with moments into a metal.", "r²SCAN+rVV10 can give a metal moments that are too large, or that the real one lacks, and can choose the wrong order."], "caution": "Some of these results are doubtful; see the notes after them.", "structure": {"cell": {"a": 3.537, "b": 10.353, "c": 20.99, "alpha": 89.56, "beta": 89.28, "gamma": 83.95}, "sites": [["Ag", "2i", 0.0264, 0.0781, 0.2468], ["V", "2i", 0.2376, 0.5197, 0.0593], ["V", "2i", 0.2479, 0.4893, 0.5603], ["V", "2i", 0.2777, 0.4402, 0.2159], ["V", "2i", 0.2825, 0.3803, 0.7051], ["C", "2i", 0.1921, 0.9342, 0.3695], ["C", "2i", 0.2497, 0.0614, 0.863], ["C", "2i", 0.2152, 0.8459, 0.889], ["C", "2i", 0.3358, 0.1463, 0.3742], ["C", "2i", 0.3032, 0.9109, 0.4316], ["C", "2i", 0.3777, 0.087, 0.9228], ["C", "2i", 0.343, 0.8645, 0.9498], ["C", "2i", 0.4457, 0.1305, 0.4368], ["C", "2i", 0.4303, 0.9875, 0.968], ["C", "2i", 0.4363, 0.0104, 0.467], ["O", "2i", 0.1867, 0.6664, 0.0819], ["O", "2i", 0.2057, 0.619, 0.6004], ["O", "2i", 0.2369, 0.5568, 0.2915], ["O", "2i", 0.2394, 0.5436, 0.4671], ["O", "2i", 0.2426, 0.4972, 0.7807], ["O", "2i", 0.2452, 0.5254, 0.9632], ["O", "2i", 0.2747, 0.4257, 0.1307], ["O", "2i", 0.2871, 0.3643, 0.6196], ["O", "2i", 0.3262, 0.2934, 0.2411], ["O", "2i", 0.3233, 0.2352, 0.7312], ["N", "2i", 0.1709, 0.9425, 0.8459], ["N", "2i", 0.2101, 0.0499, 0.3409], ["H", "2i", 0.0838, 0.8595, 0.3414], ["H", "2i", 0.2105, 0.1373, 0.8271], ["H", "2i", 0.1446, 0.7515, 0.8741], ["H", "2i", 0.3492, 0.2378, 0.3496], ["H", "2i", 0.2829, 0.8146, 0.4509], ["H", "2i", 0.4371, 0.185, 0.9324], ["H", "2i", 0.3672, 0.7825, 0.9823], ["H", "2i", 0.546, 0.2128, 0.4602]], "relaxed_in": "r²SCAN+rVV10", "before_relaxation": {"source": "a measured one from the Crystallography Open Database", "space_group": "P-1", "cell": {"a": 3.573, "b": 10.429, "c": 21.196, "alpha": 89.03, "beta": 89.32, "gamma": 85.55}, "sites": [["Ag", "2i", 0.014, 0.0531, 0.2479], ["V", "2i", 0.2403, 0.5133, 0.0596], ["V", "2i", 0.2455, 0.4921, 0.5602], ["V", "2i", 0.2709, 0.4328, 0.2152], ["V", "2i", 0.2739, 0.3913, 0.708], ["C", "2i", 0.207, 0.921, 0.3732], ["C", "2i", 0.232, 0.0795, 0.8673], ["C", "2i", 0.234, 0.8604, 0.8859], ["C", "2i", 0.307, 0.1339, 0.3738], ["C", "2i", 0.32, 0.9018, 0.4341], ["C", "2i", 0.359, 0.0978, 0.9258], ["C", "2i", 0.361, 0.8721, 0.9456], ["C", "2i", 0.417, 0.1203, 0.4351], ["C", "2i", 0.43, 0.9904, 0.9678], ["C", "2i", 0.431, 0.0057, 0.4667], ["O", "2i", 0.2, 0.6561, 0.0827], ["O", "2i", 0.209, 0.6228, 0.5963], ["O", "2i", 0.239, 0.5523, 0.2902], ["O", "2i", 0.242, 0.5323, 0.4651], ["O", "2i", 0.245, 0.511, 0.7837], ["O", "2i", 0.247, 0.5192, 0.9632], ["O", "2i", 0.269, 0.4149, 0.1285], ["O", "2i", 0.273, 0.3741, 0.6214], ["O", "2i", 0.305, 0.2884, 0.2411], ["O", "2i", 0.306, 0.2471, 0.7341], ["N", "2i", 0.174, 0.963, 0.8458], ["N", "2i", 0.193, 0.0335, 0.3423], ["H", "2i", 0.1347, 0.8502, 0.3517], ["H", "2i", 0.1833, 0.1507, 0.8409], ["H", "2i", 0.1864, 0.7792, 0.872], ["H", "2i", 0.3116, 0.2136, 0.3535], ["H", "2i", 0.3229, 0.8208, 0.4531], ["H", "2i", 0.401, 0.1802, 0.9387], ["H", "2i", 0.4015, 0.7995, 0.9715], ["H", "2i", 0.4848, 0.1924, 0.4562]]}}, "values": {"formation_energy_eV_per_atom": -0.995, "energy_above_hull_meV_per_atom": 188, "cohesive_energy_eV_per_atom": 5.47, "band_gap_eV": 0.0, "states_at_fermi_level_per_eV_per_atom": 0.06, "unenhanced_sommerfeld_coefficient_mJ_per_K2_per_mol_of_atoms": 0.15, "density_g_per_cm3": 2.73, "volume_Å3_per_atom": 10.92, "magnetic_order": "ferromagnetic", "kind_of_order_is_decided_in_this_method": false, "net_moment_μB_per_formula_unit": 1.0, "covalent_groups_of_non_metals_per_formula_unit": {"C10H8N2": 1}, "dimensions_of_bonding": 3, "is_polar": false, "nearest_neighbours_Å": {"C–H": 1.08, "C–N": 1.34, "C–C": 1.38, "V–O": 1.58, "Ag–N": 2.1}, "neighbours": {"Ag": "2 N at 2.10 Å (166° apart) and 1 O at 2.57 Å [AgN₂O, flat, with angles of 90, 103 and 166°]", "V1, V2, V3 and V4": "5 O (1 at 1.58 to 1.60 and 4 at 1.78 to 2.03 Å) [VO₅ square pyramid]", "C1, C2, C3 and C4": "1 H at 1.08 Å, 1 N at 1.34 Å and 1 C at 1.38 Å (N–C–C 122°)", "C5, C6, C7 and C8": "1 H at 1.08 Å and 2 C at 1.38 to 1.40 Å (C–C–C 120°)", "C9 and C10": "3 C at 1.39 to 1.47 Å", "O1, O2 and O10": "1 V at 1.58 to 1.59 Å", "O3, O4, O5 and O6": "3 V at 1.88 to 2.03 Å", "O7 and O8": "2 V at 1.78 to 1.80 Å (129 to 142° apart)", "O9": "1 V at 1.60 Å and 1 Ag at 2.57 Å (V–O–Ag 145°)", "N1 and N2": "2 C at 1.34 Å (119° apart) and 1 Ag at 2.10 Å", "H1, H2, H3, H4, H5, H6, H7 and H8": "1 C at 1.08 Å"}, "shortest_distances_of_other_pairs_Å": {"V–V": 3.05, "Ag–Ag": 3.54, "Ag–V": 3.99}, "lowest_mixture_of_other_formulas": [{"formula": "V3O5(OH)", "space_group": "P2_1/c", "share_of_atoms": 0.381, "formation_energy_eV_per_atom": -2.485, "structure_is_by_analogy": true}, {"formula": "NH4CH2O2N", "space_group": "Ibam", "share_of_atoms": 0.262, "formation_energy_eV_per_atom": -0.731, "structure_is_from": "the Materials Project"}, {"formula": "C", "share_of_atoms": 0.262}, {"formula": "NH3·H2O", "space_group": "Pbca", "share_of_atoms": 0.067, "formation_energy_eV_per_atom": -0.675}, {"formula": "Ag", "share_of_atoms": 0.029}], "energy_above_that_mixture_meV_per_atom": 188}, "measured": ["Measured at an unlisted temperature: a = 3.573 Å, b = 10.429 Å, c = 21.196 Å, α = 89.03°, β = 89.32° and γ = 85.55° (Yan and Maggard, Inorganic Chemistry, 2007; COD 4333337). The relaxed volume is 2.9% smaller. In the measured cell, the relaxed fractional coordinates put every atom but H within 0.27 Å of its measured place, and every H within 0.34 Å. A measured place of H is often rough, above all where it was found with X-rays, which hardly see H and put it too near the atom that it is bonded to."], "notes_on_the_results": {"notes": ["DFT reaches this structure both by itself and after a learned potential has taken the relaxation's first steps. No distortion of lower symmetry was looked for, except any that an order of spins or orbitals brings, so the crystal may be unstable against one.", "Through its 1 O and 2 N, Ag shares a corner with 1 V. Through their 5 O, V1, V2 and V4 each share edges with 2 V, and corners with 3 V (V–O–V 129 to 142°). Through its 5 O, V3 shares edges with 2 V, and corners with 1 Ag and 3 V (V–O–V 140 to 142°). That count leaves out C.", "The formation energy is relative to fcc Ag, bcc V, graphite, O₂ molecules, N₂ molecules and H₂ molecules.", "The magnetic order is undecided, since the lowest states are too close to rank with confidence.", "Its Fermi level lies about 0.4 eV above a gap of about 0.4 eV, with 2 electrons between them for every 70 atoms, and about 0.3 eV below a gap of about 0.3 eV, with 2 holes between them for every 70 atoms."]}, "run_times": {"relaxation_and_ground_state": ["The learned potential PET-OMat, first guess at the structure, which DFT may not use (70 atoms): 57 s on 4 vCPUs (AMD EPYC).", "r²SCAN+rVV10 single point, 22 runs: from 16 s (70 atoms, 40 k-points, light settings) to 1.8 min (140 atoms, 24 k-points, spin-polarised, light settings) on 16 vCPUs (AMD EPYC), summing to 18 min.", "r²SCAN+rVV10 relaxation, 10 runs (spin-polarised): from 61 s (70 atoms, 20 k-points, 9 steps) to 12 min (70 atoms, 144 k-points, 5 steps) on 16 vCPUs, summing to 44 min.", "r²SCAN+rVV10 single point with band energies, 2 runs (70 atoms, 144 k-points, spin-polarised): 2.3 min (bands at 29 k-points) and 4.5 min (bands at 162 k-points) on 16 vCPUs (AMD EPYC).", "Together these used 18 vCPU-hours."]}}